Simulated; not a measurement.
{"formula": "Y3Sc3CoIn2", "space_group": "P-62m", "property": "plasma frequency and Fermi velocity", "method": {"name": "r²SCAN", "program": "The DFT code and BoltzTraP2 26.3.1", "known_error": "In our tests on 28 metals, its plasma frequencies missed the measured ones by 13% in the median and were mostly too high, most of all in the magnets Fe and FeSn, at 1.7 and 2.6 times the measured."}, "notes": ["BoltzTraP2 interpolated the bands from 100 irreducible k-points. The sums over the Fermi surface are at 300 K, without spin–orbit coupling. The plasma frequency is Drude's, unscreened. All electrons are taken to have one mean free path λ, which isn't calculated. Correlations that make electrons heavier are left out.", "These are the figures of the magnetic order that is given, and can change much with that order.", "The remaining notes are on the crystal's structure and ground state.", "r²SCAN puts the magnetic metals Cr, Fe and Co too low in energy beside many of their compounds, so one that has been made can seem unstable, most of all where that element is among its competing phases.", "r²SCAN can give a metal moments that are too large, or that the real one lacks, and can choose the wrong order."], "structure": {"cell": {"a": 8.333, "c": 3.735}, "sites": [["Y", "3f", 0.3936, 0, 0], ["Sc", "3g", 0.7728, 0, 0.5], ["Co", "1a", 0, 0, 0], ["In", "2d", "1/3", "2/3", 0.5]], "relaxed_in": "r²SCAN", "starting_structure": "a calculated one from the Alexandria database"}, "values": {"plasma_frequency_eV": 2.7, "rms_fermi_velocity_1e5_m_per_s": 3.29, "resistivity_times_mean_free_path_1e-16_ohm_m2": 25.1, "lowest_plasma_frequency_eV": 1.82, "highest_plasma_frequency_eV": 3.9, "resistivity_times_mean_free_path_along_best_axis_1e-16_ohm_m2": 13.5, "resistivity_times_mean_free_path_along_worst_axis_1e-16_ohm_m2": 44.2, "spin_polarisation_of_current_percent": 8}, "ground_state": {"method": "r²SCAN", "program": "dft", "energy_above_hull_meV_per_atom": 32, "magnetic_order": "ferromagnetic"}, "notes_on_the_results": {"notes": ["The plasma frequency is 1.82 eV in the ab plane and 3.90 along c, with a root mean square of 2.70.", "The resistivity times λ is 44.2 × 10⁻¹⁶ Ω m² in the ab plane and 13.5 along c, with a harmonic mean of 25.1.", "The mean plasma frequency is 1.98 eV for the majority spin and 1.83 eV for the minority spin, which add in squares. In these sums the two spins have 0.50 and 0.14 states per eV and atom, with root-mean-square velocities of 2.74 and 4.71 × 10⁵ m/s. With one relaxation time, the current's spin polarisation is 8%, in favour of the majority spin."]}, "run_times": {"this_property": ["r²SCAN single point with band energies, 3 runs (9 atoms, 468 k-points, spin-polarised): from 29 s (bands at 49 k-points) to 65 s (bands at 320 k-points) on 16 vCPUs (AMD EPYC), summing to 2.3 min.", "BoltzTraP2, band interpolation and Boltzmann transport, 2 runs (9 atoms, 17 bands): 7 s (49 irreducible k-points) and 8 s (100 irreducible k-points) on 4 vCPUs (AMD EPYC).", "Together these used 38 vCPU-minutes."]}}